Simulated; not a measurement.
{"formula": "Sc2CrSi2", "space_group": "C2/m", "property": "plasma frequency and Fermi velocity", "method": {"name": "r²SCAN", "program": "The DFT code and BoltzTraP2 26.3.1", "known_error": "In our tests on 28 metals, its plasma frequencies missed the measured ones by 13% in the median and were mostly too high, most of all in the magnets Fe and FeSn, at 1.7 and 2.6 times the measured."}, "notes": ["BoltzTraP2 interpolated the bands from 352 irreducible k-points. The sums over the Fermi surface are at 300 K, without spin–orbit coupling. The plasma frequency is Drude's, unscreened. All electrons are taken to have one mean free path λ, which isn't calculated. Correlations that make electrons heavier are left out.", "These are the figures of the magnetic order that is given, and can change much with that order.", "The remaining notes are on the crystal's structure and ground state.", "r²SCAN puts the magnetic metals Cr, Fe and Co too low in energy beside many of their compounds, so one that has been made can seem unstable, most of all where that element is among its competing phases.", "r²SCAN can give a metal moments that are too large, or that the real one lacks, and can choose the wrong order."], "structure": {"cell": {"a": 10.463, "b": 3.996, "c": 9.534, "beta": 118.34}, "sites": [["Sc", "4i", 0.0077, 0, 0.1786], ["Sc", "4i", 0.1856, 0, 0.6052], ["Cr", "4i", 0.2756, 0, 0.1266], ["Si", "4i", 0.3701, 0, 0.9329], ["Si", "4i", 0.4861, 0, 0.6176]], "relaxed_in": "r²SCAN", "starting_structure": "a calculated one from the Alexandria database"}, "values": {"plasma_frequency_eV": 1.63, "rms_fermi_velocity_1e5_m_per_s": 1.8, "resistivity_times_mean_free_path_1e-16_ohm_m2": 39.2, "lowest_plasma_frequency_eV": 1.24, "highest_plasma_frequency_eV": 1.86, "resistivity_times_mean_free_path_along_best_axis_1e-16_ohm_m2": 27.9, "resistivity_times_mean_free_path_along_worst_axis_1e-16_ohm_m2": 61.8}, "ground_state": {"method": "r²SCAN", "program": "dft", "energy_above_hull_meV_per_atom": 40, "magnetic_order": "antiferromagnetic"}, "notes_on_the_results": {"notes": ["The plasma frequency is 1.86 eV along b, 1.73 at 11° from a and 1.24 at 11° from the normal to the ab plane, with a root mean square of 1.63. On their own k-mesh, these sums have 0.55 states per eV and atom at the Fermi level.", "The resistivity times λ is 27.9 × 10⁻¹⁶ Ω m² along b, 40.8 at 14° from a and 61.8 at 14° from the normal to the ab plane, with a harmonic mean of 39.2."]}, "run_times": {"this_property": ["r²SCAN single point with band energies, 3 runs (10 atoms, 540 k-points, spin-polarised): from 38 s (bands at 320 k-points) to 87 s (bands at 352 k-points) on 16 vCPUs, summing to 3.4 min.", "BoltzTraP2, band interpolation and Boltzmann transport, 2 runs (10 atoms, 10 bands): 5 s (134 irreducible k-points) and 5 s (352 irreducible k-points) on 4 vCPUs (AMD EPYC).", "Together these used 54 vCPU-minutes."]}}